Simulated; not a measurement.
{"formula": "SrZnO2", "space_group": "R-3m", "property": "relaxed structure and formation energy", "method": {"name": "r²SCAN", "program": "dft", "known_error": "On oxides and halides in our tests, it missed measured formation enthalpies by 0.07 eV per atom and volumes by 1% on average. Its competing phases and elements may have used any of our builds. Put on one zero, their energies agreed within 0.13 meV per atom in nine of ten, but about one magnetic run in fifty ended in another state."}, "notes": ["A learned potential took the relaxation's first steps, and DFT finished it. No distortion of lower symmetry was looked for, except any that an order of spins or orbitals brings, so the crystal may be unstable against one.", "The hull is built from a list of measured and predicted phases of these elements, in the same method. Most of those were relaxed by a learned potential and then loosely by DFT, which in a few left the potential's cell as it was.", "The formation energy is relative to fcc Sr (ferromagnetic in r²SCAN, unlike the real metal; the moments lower that metal by about 8 meV per Sr atom), hcp Zn and O₂ molecules.", "The gap in r²SCAN is typically 20 to 30% too narrow, by our tests."], "values": {"formation_energy_eV_per_atom": -2.184, "energy_above_hull_meV_per_atom": 138, "cohesive_energy_eV_per_atom": 4.42, "band_gap_eV": 2.82, "gap_is_direct": false, "least_direct_gap_eV": 3.45, "density_g_per_cm3": 4.1, "volume_Å3_per_atom": 18.75, "magnetic_order": "none", "dimensions_of_bonding": 3, "is_polar": false, "nearest_neighbours_Å": {"Zn–O": 1.74, "Sr–O": 2.53}, "neighbours": {"Sr": "6 O at 2.53 Å [SrO₆ octahedron, angles 82 to 98°]", "Zn": "2 O at 1.74 Å (180° apart)", "O": "1 Zn at 1.74 Å and 3 Sr at 2.53 Å"}, "shortest_distances_of_other_pairs_Å": {"Sr–Zn": 3.7, "Sr–Sr": 3.81, "Zn–Zn": 3.81}, "lowest_mixture_of_other_formulas": [{"formula": "Sr2ZnO3", "space_group": "Pnma", "share_of_atoms": 0.75, "formation_energy_eV_per_atom": -2.535, "structure_is_by_analogy": true}, {"formula": "ZnO", "space_group": "P6_3mc", "share_of_atoms": 0.25, "formation_energy_eV_per_atom": -1.636, "structure_is_from": "the Materials Project"}], "energy_above_that_mixture_meV_per_atom": 126}, "measured": ["Measured on SrZnO2 (Pnma): band gap 3.95 eV (nanostructure, optical absorption edge).", "Measured on SrZnO2 (Pnma): volume 13.90 Å³/atom (diffraction)."], "structure": {"cell": {"a": 3.812, "c": 17.878}, "sites": [["Sr", "3a", 0, 0, 0], ["Zn", "3b", 0, 0, 0.5], ["O", "6c", 0, 0, 0.4026]], "relaxed_in": "r²SCAN", "before_relaxation": {"source": "a calculated one from the Open Quantum Materials Database", "space_group": "R-3m", "cell": {"a": 3.784, "c": 18.049}, "sites": [["Sr", "3a", 0, 0, 0], ["Zn", "3b", 0, 0, 0.5], ["O", "6c", 0, 0, 0.4025]]}}, "notes_on_the_results": {"notes": ["Through its 6 O, Sr shares edges with 6 Sr. That count leaves out Zn.", "The crystal lies 138 meV per atom above another structure of this formula, a measured one (COD 1540012) in space group Pnma. That structure has a formation energy of −2.323 eV per atom and 13.7 Å³ per atom, and is listed with 16 atoms in its primitive cell. On its own mesh of k-points, that structure's gap is 2.8 eV in r²SCAN.", "The relaxed crystal is itself among the listed phases, one built by analogy with a form of SrHgO₂.", "No moments survive from a start with parallel spins.", "The band gap is indirect, from the zone-boundary point k = (0, 0, 1.5) to Γ. The least direct gap lies at a point near k = (0.03, 0, 0.33). Here k is in the reciprocal axes of the conventional cell."]}, "run_times": {"relaxation_and_ground_state": ["The learned potential PET-MAD, first guess at the structure, which DFT may not use (4 atoms): 19 s on 4 vCPUs (AMD EPYC).", "r²SCAN single point, 2 runs (4 atoms): 5 s (108 k-points, spin-polarised) and 6 s (500 k-points) on 4 vCPUs (AMD EPYC).", "r²SCAN relaxation (4 atoms, 108 k-points, 5 steps): 7 s on 4 vCPUs (AMD EPYC).", "r²SCAN single point with band energies, 3 runs (4 atoms, 108 k-points): from 4 s (bands at 13 k-points) to 6 s (bands at 99 k-points) on 4 vCPUs (AMD EPYC), summing to 15 s.", "Together these used 3.5 vCPU-minutes."]}}